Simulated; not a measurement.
{"formula": "Ba2AgZn3", "space_group": "Cm", "property": "relaxed structure and formation energy", "method": {"name": "r²SCAN", "program": "dft", "known_error": "On alloys and other crystals with few anions or none in our tests, it missed measured formation enthalpies by 0.05 eV per atom and volumes by 1.5% on average. Its competing phases and elements may have used any of our builds. Put on one zero, their energies agreed within 0.13 meV per atom in nine of ten, but about one magnetic run in fifty ended in another state."}, "notes": ["A learned potential took the relaxation's first steps, and DFT finished it. No distortion of lower symmetry was looked for, except any that an order of spins or orbitals brings, so the crystal may be unstable against one.", "The hull is built from a list of measured and predicted phases of these elements, in the same method. Most of those were relaxed by a learned potential and then loosely by DFT, which in a few left the potential's cell as it was.", "In our tests the cohesive energies of 22 transition metals missed by 0.4 eV per atom on average, and a compound carries its elements' errors in proportion.", "The states at the Fermi level are averaged over about 0.1 eV.", "A label such as Ba1 counts that element's sites, in the structure's order.", "The formation energy is relative to bcc Ba, fcc Ag and hcp Zn."], "structure": {"cell": {"a": 11.175, "b": 5.014, "c": 8.028, "beta": 135.3}, "sites": [["Ba", "2a", 0, 0, 0], ["Ba", "2a", 0.1158, 0, 0.622], ["Ag", "2a", 0.3969, 0, 0.5781], ["Zn", "2a", 0.3976, 0, 0.2221], ["Zn", "2a", 0.7119, 0, 0.3881], ["Zn", "2a", 0.725, 0, 0.0613]], "relaxed_in": "r²SCAN", "before_relaxation": {"source": "a calculated one from the Open Quantum Materials Database", "space_group": "Cm", "cell": {"a": 11.451, "b": 4.938, "c": 8.04, "beta": 134.31}, "sites": [["Ba", "2a", 0, 0, 0], ["Ba", "2a", 0.1079, 0, 0.6108], ["Ag", "2a", 0.3899, 0, 0.5748], ["Zn", "2a", 0.3864, 0, 0.2056], ["Zn", "2a", 0.715, 0, 0.3942], ["Zn", "2a", 0.724, 0, 0.05]]}}, "values": {"formation_energy_eV_per_atom": -0.21, "energy_above_hull_meV_per_atom": 41, "cohesive_energy_eV_per_atom": 2.1, "band_gap_eV": 0.0, "states_at_fermi_level_per_eV_per_atom": 0.76, "unenhanced_sommerfeld_coefficient_mJ_per_K2_per_mol_of_atoms": 1.79, "density_g_per_cm3": 6.07, "volume_Å3_per_atom": 26.37, "magnetic_order": "none", "dimensions_of_bonding": 3, "is_polar": true, "nearest_neighbours_Å": {"Zn–Zn": 2.73, "Ag–Zn": 2.86, "Ba–Zn": 3.33, "Ba–Ag": 3.34}, "neighbours": {"Ba1": "9 Zn at 3.33 to 3.70 Å, 3 Ag (1 at 3.46 and 2 at 3.68 Å) and 4 Ba (2 at 3.92, 1 at 4.06 and 1 at 4.17 Å)", "Ba2": "3 Ag (2 at 3.34 and 1 at 3.40 Å), 9 Zn at 3.38 to 3.75 Å and 4 Ba (2 at 3.92, 1 at 4.06 and 1 at 4.17 Å)", "Ag": "4 Zn (1 at 2.86, 1 at 2.88 and 2 at 2.90 Å) and 6 Ba at 3.34 to 3.68 Å", "Zn1": "3 Zn (1 at 2.73 and 2 at 2.85 Å), 1 Ag at 2.86 Å and 6 Ba at 3.38 to 3.70 Å", "Zn2": "2 Zn at 2.73 Å, 2 Ag at 2.90 Å and 6 Ba at 3.33 to 3.72 Å", "Zn3": "3 Zn (1 at 2.73 and 2 at 2.85 Å), 1 Ag at 2.88 Å and 6 Ba at 3.33 to 3.75 Å"}, "lowest_mixture_of_other_formulas": [{"formula": "BaZn5", "space_group": "Cmcm", "share_of_atoms": 0.429, "formation_energy_eV_per_atom": -0.26, "structure_is_from": "the Materials Project"}, {"formula": "BaAg", "space_group": "Pnma", "share_of_atoms": 0.333, "formation_energy_eV_per_atom": -0.267, "structure_is_from": "the Materials Project"}, {"formula": "Ba2Zn3", "space_group": "Immm", "share_of_atoms": 0.238, "formation_energy_eV_per_atom": -0.215, "structure_is_from": "Alexandria"}], "energy_above_that_mixture_meV_per_atom": 41}, "notes_on_the_results": {"notes": ["Another structure of this formula, one from Alexandria in space group Fmmm, lies 12 meV per atom below the crystal. That structure has a formation energy of −0.223 eV per atom and 28.8 Å³ per atom, and is listed with 12 atoms in its primitive cell. On its own mesh of k-points, that structure's gap is zero in r²SCAN.", "No lower state came from starting with parallel spins."]}, "run_times": {"relaxation_and_ground_state": ["The learned potential PET-MAD, first guess at the structure, which DFT may not use (6 atoms): 9 s on 4 vCPUs (AMD EPYC).", "r²SCAN single point, 5 runs (6 atoms): from 14 s (245 k-points, light settings) to 36 s (245 k-points, spin-polarised, light settings) on 4 vCPUs (AMD EPYC), summing to 2.1 min.", "r²SCAN relaxation (6 atoms, 256 k-points, 5 steps): 16 s on 16 vCPUs (AMD EPYC).", "r²SCAN single point with band energies (6 atoms, 288 k-points, bands at 368 k-points): 16 s on 16 vCPUs (AMD EPYC).", "Together these used 18 vCPU-minutes."]}}